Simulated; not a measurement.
{"material": "amorphous Mg₁O₀.₆₁N₀.₂₆ on GaN", "family": "amorphous insulators on GaN and silicon carbide", "design": {"channel": "GaN", "host": "Mg", "guest": null, "share": 0.1, "nitrogen": 0.3}, "what": "one cell of amorphous Mg₁O₀.₆₁N₀.₂₆", "formula": "Mg75N20O45", "method": "Quenched from the melt with the learned potential PET-MAD, which also gave the vibrations, and relaxed with its cell in r²SCAN (our DFT code). The gap with vibrations is from one snapshot, so its difference from the gap at rest is noisy. A gap is at Γ. It passes over one filled level for every 20 anions, and up to as many empty ones that are spread over fewer than ten atoms. The optical permittivity is from r²SCAN in VASP.", "check_against_measurements": {"summary": "Barriers for holes were compared with 18 photoemission values from three groups, mostly of simple oxides on GaN. A change of insulator within one group's values was 0.63 eV off, against 1.03 eV for predicting no change, but among the metal oxides alone it was hardly better than predicting no change. Barriers for electrons failed the same check (1.6 eV off, no better than no change), and oxynitrides, the interface's own dipole and the other properties are unchecked.", "properties": {"barrier for holes": {"bar": "missed, with an error in a change of 0.63 eV, where 0.5 was allowed and predicting no change gives 1.03", "least_change_taken_as_resolved": "0.65 eV"}}, "failed": {"barrier for electrons": "an error in a change of 1.63 eV, against a bar of 0.50 and 1.60 for predicting no change"}}, "known_limit": "Against 12 measured cases on GaN and SiC, ten of this method's conduction edges were within about 0.8 eV, as often high as low. MgO's was about 3 eV too low, and that of an oxide of Al and Ti 1.5 eV too high. So a change in the barrier for electrons between insulators was no better than predicting none.", "caveats": ["By our own rule, a cell is partly crystallised if its cations' strongest Bragg peak is over half a perfect crystal's. Glassy ones have 0.15 to 0.4 of it, and some lie between.", "The hybrid's gaps of these glasses can miss those of real films by about 2 eV either way. Silica's is 9.9 eV against a measured 8.9 (Afanas'ev and Stesmans, 2000), and MgO's barriers on GaN are 2.3 eV for holes and 0.1 for electrons, against a measured 1.2 and 2.8 (Supardan and colleagues, 2019)."], "quench_ps": 13.8, "partly_crystallised": false, "density_g_cm3": 2.803, "optical_permittivity_zz": 3.687, "gap_ev": {"r2scan": 2.048, "hse06": 2.717, "dielectric_dependent_pbe0": 3.592, "dielectric_dependent_pbe0_with_vibrations": 3.54}, "cations": {"Mg": {"anions_around": 4.227, "median_bond_angstrom": 2.058}}, "largest_force_left_ev_angstrom": 0.01, "structure_from_learned_potential": {"lattice_angstrom": [[11.875, 0.0, 0.0], [0.0, 11.875, 0.0], [0.0, 0.0, 11.875]], "sites_fractional": [["O", 0.356, 0.3253, 0.738], ["Mg", 0.0673, 0.3074, 0.9494], ["Mg", 0.8382, 0.8552, 0.7095], ["Mg", 0.8802, 0.4733, 0.5157], ["Mg", 0.2931, 0.6832, 0.1498], ["Mg", 0.9166, 0.7348, 0.4511], ["Mg", 0.278, 0.7696, 0.8992], ["Mg", 0.514, 0.3481, 0.7249], ["O", 0.1397, 0.1912, 0.8515], ["O", 0.1114, 0.1471, 0.365], ["N", 0.1372, 0.7446, 0.1312], ["N", 0.5937, 0.1141, 0.3934], ["O", 0.3708, 0.853, 0.7781], ["N", 0.8489, 0.25, 0.2595], ["Mg", 0.1683, 0.5488, 0.8265], ["Mg", 0.8717, 0.1261, 0.5968], ["Mg", 0.3435, 0.4677, 0.9782], ["Mg", 0.3316, 0.7739, 0.6354], ["O", 0.5456, 0.716, 0.8682], ["O", 0.3558, 0.1007, 0.8892], ["Mg", 0.3416, 0.8555, 0.3915], ["Mg", 0.0925, 0.5699, 0.0325], ["O", 0.1642, 0.012, 0.6522], ["O", 0.133, 0.4867, 0.6792], ["Mg", 0.2383, 0.2655, 0.3845], ["Mg", 0.1198, 0.6203, 0.5797], ["N", 0.7421, 0.7635, 0.4322], ["O", 0.5188, 0.5925, 0.4058], ["Mg", 0.757, 0.1679, 0.3859], ["Mg", 0.4463, 0.6166, 0.7725], ["Mg", 0.5565, 0.8716, 0.6718], ["Mg", 0.2979, 0.3711, 0.1724], ["O", 0.1527, 0.3629, 0.2587], ["Mg", 0.1644, 0.1796, 0.2], ["Mg", 0.6571, 0.5363, 0.0738], ["O", 0.0107, 0.2228, 0.6085], ["Mg", 0.4695, 0.0257, 0.49], ["O", 0.585, 0.4961, 0.7459], ["O", 0.1865, 0.5954, 0.4321], ["O", 0.7118, 0.951, 0.6449], ["N", 0.7977, 0.0771, 0.0316], ["Mg", 0.2905, 0.2556, 0.8692], ["O", 0.0022, 0.3954, 0.4423], ["N", 0.1597, 0.8991, 0.4081], ["Mg", 0.9954, 0.3356, 0.1808], ["Mg", 0.3524, 0.6135, 0.4433], ["O", 0.1604, 0.7596, 0.6625], ["O", 0.3352, 0.1218, 0.45], ["Mg", 0.9374, 0.5711, 0.733], ["Mg", 0.9049, 0.6119, 0.1901], ["N", 0.8784, 0.1166, 0.7697], ["Mg", 0.0965, 0.4904, 0.3505], ["Mg", 0.5468, 0.557, 0.5853], ["Mg", 0.6309, 0.0256, 0.0188], ["O", 0.8819, 0.0651, 0.4435], ["Mg", 0.1595, 0.7305, 0.3315], ["O", 0.249, 0.334, 0.5281], ["Mg", 0.3724, 0.2334, 0.5839], ["Mg", 0.3278, 0.0602, 0.2815], ["Mg", 0.1969, 0.0536, 0.4936], ["O", 0.3301, 0.2248, 0.2501], ["Mg", 0.7112, 0.7332, 0.1711], ["Mg", 0.7022, 0.6047, 0.3709], ["Mg", 0.0344, 0.7977, 0.9972], ["O", 0.3418, 0.5274, 0.1401], ["Mg", 0.7581, 0.6606, 0.5864], ["O", 0.3635, 0.3045, 0.0232], ["O", 0.9491, 0.6185, 0.5641], ["O", 0.9752, 0.4842, 0.1118], ["Mg", 0.9242, 0.1204, 0.1488], ["N", 0.5492, 0.1405, 0.1258], ["O", 0.556, 0.6695, 0.1435], ["Mg", 0.4851, 0.5495, 0.2402], ["Mg", 0.2373, 0.8915, 0.0804], ["O", 0.8701, 0.4291, 0.677], ["Mg", 0.8964, 0.0155, 0.9021], ["Mg", 0.5791, 0.0151, 0.2538], ["O", 0.9463, 0.9682, 0.2174], ["Mg", 0.9943, 0.8105, 0.2082], ["O", 0.7592, 0.2375, 0.5453], ["Mg", 0.4847, 0.8224, 0.1704], ["O", 0.2528, 0.0517, 0.1265], ["N", 0.7495, 0.5652, 0.217], ["O", 0.1752, 0.438, 0.9522], ["Mg", 0.5343, 0.3335, 0.078], ["O", 0.5188, 0.3397, 0.5566], ["N", 0.4433, 0.8611, 0.5287], ["O", 0.4842, 0.1116, 0.6382], ["O", 0.3341, 0.7157, 0.3066], ["Mg", 0.5774, 0.4181, 0.4205], ["Mg", 0.5032, 0.2252, 0.2825], ["Mg", 0.9181, 0.291, 0.7422], ["Mg", 0.0178, 0.0026, 0.3594], ["N", 0.7127, 0.3525, 0.0449], ["O", 0.6046, 0.708, 0.6381], ["Mg", 0.0654, 0.8025, 0.7924], ["Mg", 0.9697, 0.2359, 0.4085], ["Mg", 0.0626, 0.1172, 0.7277], ["O", 0.4339, 0.939, 0.2815], ["N", 0.0345, 0.6493, 0.8809], ["Mg", 0.3889, 0.1385, 0.0559], ["Mg", 0.8141, 0.9247, 0.1205], ["Mg", 0.2952, 0.4495, 0.6385], ["Mg", 0.7859, 0.2311, 0.9201], ["O", 0.9167, 0.3384, 0.8962], ["O", 0.9943, 0.6814, 0.317], ["Mg", 0.8577, 0.7024, 0.9179], ["Mg", 0.7378, 0.3964, 0.2277], ["Mg", 0.2648, 0.985, 0.7939], ["Mg", 0.7061, 0.0773, 0.7588], ["O", 0.8127, 0.691, 0.7434], ["O", 0.9316, 0.8634, 0.568], ["Mg", 0.0933, 0.3598, 0.5789], ["O", 0.6459, 0.8971, 0.1502], ["Mg", 0.4816, 0.8638, 0.9026], ["N", 0.3801, 0.8023, 0.038], ["Mg", 0.1463, 0.0831, 0.9842], ["Mg", 0.7185, 0.3788, 0.6329], ["O", 0.3211, 0.6071, 0.8822], ["Mg", 0.4964, 0.1232, 0.8049], ["Mg", 0.7861, 0.9226, 0.4916], ["Mg", 0.8548, 0.4486, 0.9973], ["N", 0.1542, 0.9101, 0.9174], ["O", 0.5861, 0.9889, 0.8589], ["Mg", 0.0961, 0.8773, 0.5697], ["O", 0.7508, 0.5649, 0.9313], ["N", 0.3753, 0.5982, 0.6166], ["Mg", 0.7169, 0.2022, 0.1322], ["O", 0.9171, 0.8613, 0.855], ["Mg", 0.4721, 0.6531, 0.0004], ["N", 0.054, 0.2014, 0.0821], ["Mg", 0.6451, 0.4172, 0.8893], ["N", 0.5511, 0.3854, 0.2544], ["N", 0.8727, 0.7644, 0.09], ["N", 0.7095, 0.5022, 0.5087], ["Mg", 0.6675, 0.6376, 0.7974], ["O", 0.5178, 0.4859, 0.9848], ["N", 0.6381, 0.2497, 0.7971], ["Mg", 0.6022, 0.1922, 0.5511], ["Mg", 0.5694, 0.7587, 0.4755]]}, "structure_after_r2scan": {"lattice_angstrom": [[11.913, 0.083, -0.023], [0.083, 11.764, -0.139], [-0.023, -0.139, 11.936]], "sites_fractional": [["O", 0.3565, 0.3257, 0.7397], ["Mg", 0.0659, 0.3071, 0.9511], ["Mg", 0.8389, 0.8587, 0.71], ["Mg", 0.8798, 0.4714, 0.5181], ["Mg", 0.2941, 0.6841, 0.151], ["Mg", 0.9171, 0.7331, 0.4513], ["Mg", 0.2772, 0.7694, 0.8993], ["Mg", 0.5144, 0.3456, 0.7237], ["O", 0.1414, 0.1878, 0.8539], ["O", 0.1114, 0.1485, 0.3632], ["N", 0.1375, 0.7433, 0.1298], ["N", 0.5945, 0.1155, 0.3917], ["O", 0.367, 0.8512, 0.7807], ["N", 0.8483, 0.2501, 0.2608], ["Mg", 0.1672, 0.5446, 0.8296], ["Mg", 0.8742, 0.1237, 0.5952], ["Mg", 0.3446, 0.466, 0.9788], ["Mg", 0.3317, 0.775, 0.6362], ["O", 0.5436, 0.7129, 0.8694], ["O", 0.3587, 0.0991, 0.8877], ["Mg", 0.3415, 0.8565, 0.3912], ["Mg", 0.0914, 0.5708, 0.0334], ["O", 0.1668, 0.014, 0.6519], ["O", 0.1327, 0.4876, 0.6801], ["Mg", 0.2351, 0.2695, 0.3846], ["Mg", 0.1192, 0.6206, 0.5825], ["N", 0.7423, 0.7634, 0.433], ["O", 0.5183, 0.5939, 0.4077], ["Mg", 0.7574, 0.1684, 0.386], ["Mg", 0.4439, 0.615, 0.7739], ["Mg", 0.5574, 0.8761, 0.6714], ["Mg", 0.2937, 0.3727, 0.1709], ["O", 0.1499, 0.3671, 0.2591], ["Mg", 0.1638, 0.1811, 0.2005], ["Mg", 0.6564, 0.534, 0.0746], ["O", 0.0111, 0.2221, 0.6096], ["Mg", 0.4715, 0.0254, 0.487], ["O", 0.5891, 0.4935, 0.7423], ["O", 0.1866, 0.5959, 0.4358], ["O", 0.7112, 0.9535, 0.6422], ["N", 0.7984, 0.076, 0.0301], ["Mg", 0.29, 0.2555, 0.8697], ["O", 0.0035, 0.3947, 0.444], ["N", 0.1584, 0.8986, 0.4092], ["Mg", 0.9939, 0.3374, 0.1817], ["Mg", 0.3517, 0.614, 0.4468], ["O", 0.1592, 0.762, 0.6627], ["O", 0.3348, 0.1196, 0.4483], ["Mg", 0.9388, 0.5729, 0.733], ["Mg", 0.9042, 0.6104, 0.1876], ["N", 0.8801, 0.1135, 0.7676], ["Mg", 0.0888, 0.4974, 0.353], ["Mg", 0.5462, 0.5597, 0.5856], ["Mg", 0.6323, 0.0245, 0.0148], ["O", 0.8831, 0.0645, 0.4407], ["Mg", 0.1609, 0.7297, 0.3342], ["O", 0.2483, 0.3327, 0.5304], ["Mg", 0.3728, 0.2322, 0.5819], ["Mg", 0.3308, 0.0631, 0.2811], ["Mg", 0.1969, 0.055, 0.4937], ["O", 0.3301, 0.2288, 0.2524], ["Mg", 0.7126, 0.7331, 0.1713], ["Mg", 0.7035, 0.604, 0.3709], ["Mg", 0.0345, 0.7973, 0.997], ["O", 0.3434, 0.5269, 0.14], ["Mg", 0.7581, 0.6627, 0.5863], ["O", 0.3631, 0.3027, 0.0247], ["O", 0.949, 0.6183, 0.5642], ["O", 0.9756, 0.4829, 0.1072], ["Mg", 0.9247, 0.1206, 0.1488], ["N", 0.5492, 0.1394, 0.1247], ["O", 0.5565, 0.6689, 0.1438], ["Mg", 0.4838, 0.5522, 0.2416], ["Mg", 0.2354, 0.8915, 0.0812], ["O", 0.8685, 0.4311, 0.6788], ["Mg", 0.901, 0.0184, 0.902], ["Mg", 0.5801, 0.0159, 0.2516], ["O", 0.9488, 0.9678, 0.2146], ["Mg", 0.9954, 0.8071, 0.2075], ["O", 0.7597, 0.237, 0.5491], ["Mg", 0.4872, 0.8246, 0.1663], ["O", 0.2546, 0.053, 0.1267], ["N", 0.7508, 0.5654, 0.217], ["O", 0.1764, 0.4352, 0.9532], ["Mg", 0.5336, 0.3322, 0.0768], ["O", 0.5194, 0.3407, 0.5556], ["N", 0.4414, 0.8621, 0.5295], ["O", 0.4863, 0.1139, 0.6363], ["O", 0.3321, 0.7125, 0.309], ["Mg", 0.5784, 0.4192, 0.4203], ["Mg", 0.5034, 0.2281, 0.2807], ["Mg", 0.9125, 0.2905, 0.7414], ["Mg", 0.0199, 0.0022, 0.3571], ["N", 0.7132, 0.3521, 0.0455], ["O", 0.6055, 0.7107, 0.6381], ["Mg", 0.0649, 0.8025, 0.7938], ["Mg", 0.9684, 0.2355, 0.4068], ["Mg", 0.0622, 0.1179, 0.7288], ["O", 0.4361, 0.9384, 0.282], ["N", 0.0343, 0.6486, 0.8805], ["Mg", 0.3895, 0.1362, 0.0538], ["Mg", 0.8162, 0.9235, 0.1168], ["Mg", 0.2955, 0.4503, 0.6396], ["Mg", 0.785, 0.2307, 0.9223], ["O", 0.9156, 0.3358, 0.896], ["O", 0.9968, 0.6754, 0.3162], ["Mg", 0.8575, 0.7028, 0.9179], ["Mg", 0.7378, 0.3964, 0.2279], ["Mg", 0.2625, 0.9857, 0.7955], ["Mg", 0.7083, 0.0803, 0.7571], ["O", 0.8121, 0.6926, 0.7444], ["O", 0.9313, 0.8649, 0.569], ["Mg", 0.0928, 0.3585, 0.5804], ["O", 0.6481, 0.897, 0.1472], ["Mg", 0.479, 0.8631, 0.9014], ["N", 0.3793, 0.8022, 0.0382], ["Mg", 0.1454, 0.0827, 0.9857], ["Mg", 0.7161, 0.3856, 0.6325], ["O", 0.32, 0.6042, 0.8828], ["Mg", 0.4973, 0.1221, 0.8033], ["Mg", 0.7856, 0.9234, 0.4911], ["Mg", 0.8531, 0.4482, 0.9972], ["N", 0.1528, 0.9102, 0.9189], ["O", 0.5863, 0.9846, 0.855], ["Mg", 0.0953, 0.8792, 0.57], ["O", 0.7492, 0.5649, 0.9315], ["N", 0.3758, 0.5983, 0.6181], ["Mg", 0.7163, 0.2012, 0.132], ["O", 0.9167, 0.8618, 0.8567], ["Mg", 0.4723, 0.6517, 1.0], ["N", 0.0528, 0.2015, 0.0825], ["Mg", 0.6446, 0.4159, 0.8885], ["N", 0.554, 0.3872, 0.2536], ["N", 0.8738, 0.7609, 0.09], ["N", 0.7103, 0.503, 0.5069], ["Mg", 0.6678, 0.638, 0.7967], ["O", 0.5168, 0.4828, 0.9829], ["N", 0.6369, 0.2472, 0.8013], ["Mg", 0.6037, 0.1919, 0.5496], ["Mg", 0.5688, 0.7592, 0.4752]]}, "run_times": ["r²SCAN and HSE06 on the channel's crystal in our DFT code (4 atoms): 11 s on 16 vCPUs (Intel Xeon).", "melt, quench and vibrations of the glass with PET-MAD, 6 runs (140 atoms): 3,152 to 3,461 s each on 4 vCPUs (AMD EPYC).", "r²SCAN relaxation of the glass in our DFT code, 6 runs (140 atoms): 93 to 361 s each on 16 vCPUs (AMD EPYC).", "levels of the glass in our DFT code, once with HSE06 and twice with dielectric-dependent PBE0, 6 runs (140 atoms): 344 to 725 s each on 16 vCPUs (AMD EPYC, Intel Xeon).", "melt and quench of the insulator on the channel with PET-MAD, 10 runs (322 atoms): 1,513 to 9,881 s each on 16 vCPUs (AMD EPYC).", "r²SCAN relaxation of the stack in our DFT code, 10 runs (412 atoms): 320 to 718 s each on 16 vCPUs (AMD EPYC, Intel Xeon)."]}